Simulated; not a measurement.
{"formula": "La3Co13B2", "space_group": "P6/mmm", "property": "a calculation that gave no result", "of": {"calculation": "magnetocrystalline anisotropy", "settings": {"functional": "r2SCAN", "self-consistent": false}}, "method": {"name": "magnetocrystalline anisotropy, for the crystal as relaxed in r²SCAN", "program": "dft"}, "notes": ["The remaining notes are on the crystal's structure and ground state.", "r²SCAN puts the magnetic metals Cr, Fe and Co too low in energy beside many of their compounds, so one that has been made can seem unstable, most of all where that element is among its competing phases.", "r²SCAN can give a metal moments that are too large, or that the real one lacks, and can choose the wrong order."], "structure": {"cell": {"a": 5.159, "c": 10.553}, "sites": [["La", "1a", 0, 0, 0], ["La", "2e", 0, 0, 0.319], ["Co", "3g", 0.5, 0, 0.5], ["Co", "4h", "1/3", "2/3", 0.3215], ["Co", "6i", 0.5, 0, 0.135], ["B", "2c", "1/3", "2/3", 0]], "relaxed_in": "r²SCAN", "starting_structure": "a guess, made by putting other elements into another crystal's structure, and relaxing or resizing it with learned potentials"}, "ground_state": {"method": "r²SCAN", "program": "dft", "energy_above_hull_meV_per_atom": 94, "magnetic_order": "ferromagnetic"}, "notes_on_the_results": {"notes": ["The anisotropy is not settled, since the finest k-mesh gives K = −0.79 MJ/m³, but only to within about 0.41. Spin–orbit coupling is added to the collinear state by second variation. In r²SCAN the spin moments within atomic spheres are La1 −0.20, La2 −0.23, Co1 1.84, Co2 1.93, Co3 1.03, B −0.07 μB. The net spin moment gives μ₀M = 0.79 T. The finest k-mesh has 5,292 points, with 138 empty bands and a smearing of 0.1 eV."]}, "run_times": {"this_calculation": ["r²SCAN single point with force-theorem magnetic anisotropy, 3 runs (18 atoms, 196 k-points, spin-polarised): from 1.9 min to 7.5 min (5,292-point k-mesh for the non-self-consistent bands) on 16 vCPUs (Intel Xeon), summing to 14 min.", "pymatgen, Ewald sums of magnetic dipoles: 1 s on 4 vCPUs (AMD EPYC).", "Together these used 3.7 vCPU-hours."]}}